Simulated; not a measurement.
{"formula": "FePt6Cu5", "space_group": "Immm", "property": "Bader charges", "method": {"name": "r²SCAN, with Bader's analysis of the density", "program": "our DFT code", "known_error": "In our tests on over 100 crystals, our DFT code's and VASP's mean charges of an element differed by 0.01 e in the median, and by about 0.3 e at most, in perchlorates, where our DFT code's match a calculation with all the electrons."}, "notes": ["A Bader charge is not an oxidation state: in a salt it's usually smaller, and in an alloy it also counts how the atoms share the space.", "Our own script averages the atoms' charges, and gives any maximum of the density on a bond between two like atoms of a non-metal or metalloid to those atoms.", "Electrons between the atoms, as in an electride, count as an atom's unless the density has a maximum there.", "The values leave out spin–orbit coupling.", "The remaining notes are on the crystal's structure and ground state.", "r²SCAN puts the magnetic metals Cr, Fe and Co too low in energy beside many of their compounds, so one that has been made can seem unstable, most of all where that element is among its competing phases.", "r²SCAN can give a metal moments that are too large, or that the real one lacks, and can choose the wrong order."], "values": {"mean_charges_e": {"Fe": 0.99, "Pt": -0.48, "Cu": 0.38}, "mean_basin_volumes_Å3": {"Fe": 9.4, "Pt": 17.1, "Cu": 10.1}}, "structure": {"cell": {"a": 3.906, "b": 7.112, "c": 11.709}, "sites": [["Fe", "2a", 0, 0, 0], ["Pt", "4h", 0, 0.2537, 0.5], ["Pt", "8l", 0, 0.248, 0.1664], ["Cu", "2d", 0.5, 0, 0.5], ["Cu", "4i", 0, 0, 0.3342], ["Cu", "4j", 0.5, 0, 0.1688]], "relaxed_in": "r²SCAN", "starting_structure": "a calculated one from the Alexandria database"}, "ground_state": {"method": "r²SCAN", "program": "our DFT code", "energy_above_hull_meV_per_atom": 9, "magnetic_order": "ferromagnetic"}, "run_times": {"this_property": ["Our DFT code, r²SCAN single point with Bader charges (12 atoms, 640 k-points, spin-polarised): 92 s on 16 vCPUs (Intel Xeon)."]}}